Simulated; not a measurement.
{"formula": "NiPuCl6", "space_group": "C2/m", "property": "effective masses", "method": {"name": "r²SCAN+U+rVV10 without spin–orbit coupling or phonons, as the bare bands' conductivity masses, averaged over each edge's carriers at 300 K", "program": "The DFT code and BoltzTraP2 26.3.1"}, "notes": ["A carrier's mass is the harmonic mean over directions.", "The distance to the next band is the least at one k-point, among the states within 0.1 eV of the edge.", "The moments are held in their order, which a real crystal may have lost at 300 K. Another order, even of nearly the same energy, can halve or double a heavy mass.", "Values are capped at 50 mₑ. A heavier mass is only rough, and the interpolation's noise can make it far too light.", "These masses can depend strongly on the U, and with the same U two codes differed by a quarter in one of our tests. Real carriers in such a crystal may hop as small polarons, which are left out.", "In reality an actinide's 5f bands are much changed by spin–orbit coupling and by correlation, which are left out, so the figures for any edge that is made of them are only a rough guide.", "The remaining notes are on the crystal's structure and ground state.", "A partly filled 5f shell has several states in r²SCAN, and a calculation can end in one that is up to 0.1 eV per atom above the lowest, with another gap and another ranking of the magnetic orders.", "r²SCAN puts the filled 5f levels of plutonium too high and the empty ones too low, so the real gap may be much wider than r²SCAN's, as it was by 1.5 to 2 eV in our tests of three dioxides.", "r²SCAN+U+rVV10 can choose the wrong magnetic order, or give one to a crystal that really has none."], "caution": "Some of these results are doubtful; see the notes after them.", "structure": {"cell": {"a": 6.253, "b": 10.775, "c": 6.211, "beta": 107.36}, "sites": [["Ni", "2a", 0, 0, 0], ["Pu", "2d", 0, 0.5, 0.5], ["Cl", "4i", 0.2475, 0, 0.761], ["Cl", "8j", 0.2261, 0.1571, 0.2343]], "relaxed_in": "r²SCAN+U+rVV10 (U = 2.4 eV on Ni)", "starting_structure": "a calculated one from the Alexandria database"}, "values": {"electron_mass_mₑ": 27, "electron_masses_by_direction_mₑ": {"along a": 9.4, "along b": "over 50", "normal to the ab plane": "over 50"}, "electron_mass_within_layers_mₑ": 19, "electron_density_of_states_mass_mₑ": 17, "effective_density_of_conduction_states_at_300_K_per_cm3": 1.8e+21, "distance_to_the_next_conduction_band_of_its_spin_eV": 0.24, "hole_mass_mₑ": 3.2, "hole_masses_by_direction_mₑ": {"along a": 1.4, "along b": 5.3, "normal to the ab plane": "over 50"}, "hole_mass_within_layers_mₑ": 2.7, "hole_density_of_states_mass_mₑ": 4.2, "effective_density_of_valence_states_at_300_K_per_cm3": 2.2e+20, "distance_to_the_next_valence_band_of_its_spin_eV": 0.22}, "ground_state": {"method": "r²SCAN+U+rVV10", "program": "dft", "energy_above_hull_meV_per_atom": 66, "magnetic_order": "antiferromagnetic"}, "notes_on_the_results": {"notes": ["Electrons: 9.44 mₑ along a, 350 along b and 1700 normal to the ab plane, with a harmonic mean of 27.4. Within the layers the mass runs from 9.44 mₑ along a to 1700 normal to the ab plane, with a harmonic mean of 18.8, or 15.9 with the heavier counted as 50. Their density-of-states mass, with all bands and valleys, is 17.2 mₑ. At the edge's own wavevector, the next band of its spin lies 0.33 eV higher. Among the states within 0.1 eV of the edge, that vertical distance falls to about 0.24 eV.", "Holes: 1.36 mₑ along a, 5.33 along b and 370 normal to the ab plane, with a harmonic mean of 3.24. Within the layers the mass runs from 1.36 mₑ along a to 370 normal to the ab plane, with a harmonic mean of 2.71, or 2.65 with the heavier counted as 50. Their density-of-states mass, with all bands and valleys, is 4.25 mₑ. At the edge's own wavevector, the next band of its spin lies 0.34 eV lower. Among the states within 0.1 eV of the edge, that vertical distance falls to about 0.22 eV.", "HSE06 puts a band edge in another valley, so the masses may differ from these.", "The gap of these bands, 1.08 eV, is well under HSE06's, 2.50, so their edges may be other states than the real ones, or have other shapes.", "The magnetic cell is twice as large as the crystal's primitive cell. That folds the bands, so the next band can be the same one, brought from another wavevector.", "The remaining notes are on the crystal's structure and ground state.", "The ground state's moments on plutonium are the spins alone, without the orbital moments that spin–orbit coupling brings. The real moments on plutonium, and their order, may be quite different, or they may vanish."], "on_the_method": {"known_error": "We have no test on magnets or on bands as narrow as its electrons' and holes', whose masses depend strongly on the functional and the U, and whose real carriers often hop as small polarons."}}, "run_times": {"this_property": ["r²SCAN+U+rVV10 single point with band energies, 7 runs (16 atoms, 32 k-points, spin-polarised): from 2.1 min (bands at 44 k-points) to 8.0 min (bands at 320 k-points) on 16 vCPUs (Intel Xeon), summing to 36 min.", "BoltzTraP2, band interpolation and Boltzmann transport (16 atoms, 14 bands, 360 irreducible k-points): 5 s on 4 vCPUs (AMD EPYC).", "Together these used 9.6 vCPU-hours."]}}